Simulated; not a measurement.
{"formula": "Ti2FePtSb2", "space_group": "I-42d", "property": "phonon spectrum", "method": {"name": "harmonic phonons by finite displacements in r²SCAN", "program": "The DFT code for the forces and phonopy 4.13 for the interpolation, with our own scripts for the force constants and sums", "known_error": "In our tests of r²SCAN on insulators without moments, the highest optical frequency at Γ, without any longitudinal shift, was typically 1.3% from the measured one (91 crystals) and the entropy at 298 K 1.2% (62), with nine in ten within about 6 and 4%, but one soft polar mode was 30% too low."}, "notes": ["The force constants are from frozen waves at 4 distinct wavevectors, on a superlattice that is at least 12 Å across.", "The LO–TO splitting is from Born charges and ε∞ found by perturbation theory with r²SCAN.", "The optical frequencies at Γ are without the shift of the longitudinal modes.", "The sums over the modes are given whether or not the crystal survives to each temperature, and leave out anharmonicity and thermal expansion.", "An instability between the calculated wavevectors could be missed, as could a weak one to a uniform strain.", "The Debye temperature is that of a Debye spectrum with the same mean frequency, and can lie far from the usual one, which rests on the sound waves.", "The dispersion's lines are in the reciprocal axes of the conventional cell, and run from Γ up to the wave that doubles the primitive cell. A point with * is interpolated, which is least sure for the lowest branches, and can make a real mode imaginary. At ζ = 0 the longitudinal modes have their shift for that direction.", "Wavevectors q are in the reciprocal axes of the conventional cell.", "The values leave out spin–orbit coupling."], "caution": "The crystal's structure or ground state is in some doubt; see the notes after the results.", "structure": {"cell": {"a": 6.056, "c": 11.966}, "sites": [["Ti", "8d", 0.2374, 0.25, 0.125], ["Fe", "4a", 0, 0, 0], ["Pt", "4b", 0, 0, 0.5], ["Sb", "8d", 0.769, 0.25, 0.125]], "relaxed_in": "r²SCAN", "starting_structure": "a calculated one from the Open Quantum Materials Database"}, "values": {"has_imaginary_modes": false, "highest_frequency_cm-1": 327, "optical_frequencies_at_gamma_cm-1": [100, 100, 105, 106, 121, 132, 132, 132, 137, 152, 152, 155, 157, 185, 185, 201, 201, 220, 228, 228, 243, 258, 262, 262, 265, 267, 268, 268, 273, 282, 282, 289, 289], "highest_longitudinal_frequency_at_gamma_cm-1": 326, "frequencies_at_zone_boundary_cm-1": {"q = (0, 0, 1)": [63, 63, 72, 72, 99, 99, 102, 102, 130, 130, 132, 132, 164, 164, 165, 165, 172, 172, 207, 207, 223, 223, 242, 242, 253, 253, 259, 259, 277, 277, 281, 281, 284, 284, 308, 308], "q = (1/2, 0, 1/2)": [70, 74, 86, 89, 96, 105, 113, 120, 129, 137, 138, 143, 159, 162, 169, 170, 178, 181, 204, 204, 220, 229, 232, 238, 245, 250, 250, 257, 264, 268, 273, 274, 278, 283, 300, 327], "q = (1/2, 1/2, 0)": [87, 87, 92, 92, 95, 95, 113, 113, 142, 142, 165, 165, 168, 168, 181, 181, 186, 186, 196, 196, 216, 216, 232, 232, 239, 239, 248, 248, 257, 257, 270, 270, 295, 295, 301, 301]}, "dispersion_cm-1": {"(ζ, 0, 0)": {"ζ = 0": [0, 0, 0, 100, 101, 105, 106, 121, 132, 132, 133, 137, 152, 152, 155, 157, 185, 187, 201, 215, 220, 228, 229, 243, 258, 262, 262, 265, 267, 268, 271, 273, 282, 289, 289, 326], "ζ = 1/2*": [63, 69, 93, 94, 97, 104, 110, 117, 130, 133, 141, 151, 159, 161, 164, 173, 183, 188, 204, 204, 208, 232, 234, 235, 239, 247, 255, 258, 265, 265, 273, 275, 284, 285, 299, 325], "ζ = 1": [63, 63, 72, 72, 99, 99, 102, 102, 130, 130, 132, 132, 164, 164, 165, 165, 172, 172, 207, 207, 223, 223, 242, 242, 253, 253, 259, 259, 277, 277, 281, 281, 284, 284, 308, 308]}, "(ζ, ζ, 0)": {"ζ = 0": [0, 0, 0, 100, 101, 105, 106, 121, 132, 132, 133, 137, 152, 152, 155, 157, 185, 187, 201, 215, 220, 228, 229, 243, 258, 262, 262, 265, 267, 268, 271, 273, 282, 289, 289, 326], "ζ = 1/4*": [52, 52, 89, 101, 101, 103, 110, 119, 124, 138, 148, 149, 157, 157, 163, 165, 184, 187, 201, 211, 220, 230, 232, 235, 242, 247, 249, 259, 260, 268, 274, 280, 283, 291, 297, 317], "ζ = 1/2": [87, 87, 92, 92, 95, 95, 113, 113, 142, 142, 165, 165, 168, 168, 181, 181, 186, 186, 196, 196, 216, 216, 232, 232, 239, 239, 248, 248, 257, 257, 270, 270, 295, 295, 301, 301]}, "(0, 0, ζ)": {"ζ = 0": [0, 0, 0, 100, 100, 106, 107, 121, 132, 132, 132, 137, 152, 152, 155, 166, 185, 185, 201, 201, 221, 228, 228, 257, 258, 262, 262, 265, 268, 268, 273, 282, 282, 289, 289, 312], "ζ = 1/2*": [38, 38, 70, 89, 89, 104, 108, 116, 116, 128, 132, 141, 157, 159, 159, 170, 172, 172, 214, 216, 216, 235, 235, 235, 256, 256, 257, 266, 271, 271, 274, 285, 285, 287, 299, 311], "ζ = 1": [63, 63, 72, 72, 99, 99, 102, 102, 130, 130, 132, 132, 164, 164, 165, 165, 172, 172, 207, 207, 223, 223, 242, 242, 253, 253, 259, 259, 277, 277, 281, 281, 284, 284, 308, 308]}}, "density_of_states": {"bin_width_cm-1": 20, "percent_of_modes": [0, 0, 1, 4, 9, 8, 5, 8, 11, 3, 8, 8, 12, 10, 7, 3, 1]}, "mean_frequency_cm-1": 192, "mean_frequency_by_element_cm-1": {"Ti": 233, "Fe": 240, "Pt": 126, "Sb": 160}, "debye_temperature_of_the_mean_frequency_K": 368, "widest_gap_cm-1": 8, "branch_groups": [{"branches": 18, "range_cm-1": [0, 188], "kinetic_energy_percent": {"Sb": 51, "Pt": 32, "Ti": 12}}, {"branches": 18, "range_cm-1": [196, 327], "kinetic_energy_percent": {"Ti": 55, "Fe": 28, "Sb": 16}}], "zero_point_energy_meV_per_atom": 35.7, "vibrational_free_energy_meV_per_atom": {"50 K": 35, "100 K": 33, "200 K": 17, "298 K": -10, "600 K": -132, "1000 K": -355}, "vibrational_entropy_J_per_K_mol_atoms": {"50 K": 2.3, "100 K": 8.8, "200 K": 21.2, "298 K": 30.0, "600 K": 46.7, "1000 K": 59.3}, "isochoric_heat_capacity_J_per_K_mol_atoms": {"50 K": 5.3, "100 K": 13.9, "200 K": 21.0, "298 K": 23.0, "600 K": 24.4, "1000 K": 24.8}, "isochoric_specific_heat_at_298_K_J_per_g_K": 0.234, "mean_on_site_force_constant_N_per_m": {"Ti": 162, "Fe": 201, "Pt": 208, "Sb": 208}, "rms_displacement_along_one_axis_at_298_K_Å": {"Ti": 0.069, "Fe": 0.065, "Pt": 0.063, "Sb": 0.064}, "rms_displacement_along_one_axis_at_0_K_Å": {"Ti": 0.041, "Fe": 0.038, "Pt": 0.028, "Sb": 0.032}, "rms_displacement_by_axis_at_298_K_Å": {"Ti": {"c": 0.069, "perpendicular to c": 0.069}, "Fe": {"c": 0.064, "perpendicular to c": 0.065}, "Pt": {"c": 0.063, "perpendicular to c": 0.063}, "Sb": {"c": 0.064, "perpendicular to c": 0.064}}}, "ground_state": {"method": "r²SCAN", "program": "dft", "energy_above_hull_meV_per_atom": 0, "magnetic_order": "none"}, "notes_on_the_results": {"notes": ["The zone's boundary is listed only where a wave doubles the cell. The softest mode there has 42% of its kinetic energy on Sb, 32% on Pt and 17% on Ti, and moves the atoms mostly perpendicular to c.", "The remaining notes are on the crystal's structure and ground state.", "Without spin–orbit coupling, a narrow gap in r²SCAN of a compound of Sb, Te, Hg or Tl can be too wide as well as too narrow."]}, "run_times": {"this_property": ["r²SCAN single point (12 atoms, 128 k-points): 26 s on 4 vCPUs (AMD EPYC).", "r²SCAN single point, 47 runs: from 14 s (12 atoms, 128 k-points) to 42 s (24 atoms, 64 k-points) on 16 vCPUs, summing to 24 min.", "r²SCAN DFPT permittivity and Born charges with their ground state (12 atoms, 5×5×5 k-mesh, further k-points of its own for the field's response): 31 s on 16 vCPUs (AMD EPYC).", "phonopy, phonon spectrum and thermal properties from given force constants (12 atoms): 4 s on 4 vCPUs (AMD EPYC).", "phonopy, phonon density of states from given force constants (12 atoms): 2 s on 4 vCPUs (AMD EPYC).", "phonopy, phonon dispersion from given force constants (12 atoms): 3 s on 4 vCPUs (AMD EPYC).", "Together these used 6.6 vCPU-hours."]}}